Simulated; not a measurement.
{"formula": "ThTi2O6", "space_group": "C2/c", "property": "infrared spectrum", "method": {"name": "r²SCAN, from the harmonic vibrations at Γ and the Born charges", "program": "dft", "known_error": "In our tests of r²SCAN on 200 measured infrared and Raman lines of 41 crystals, half of the frequencies were within 1.6% and nine in ten within 7%, soft ones worst, but no intensity was compared with a measurement."}, "notes": ["By symmetry, the optical modes are 13Ag + 14Bg, seen in Raman spectra alone; and 12Au + 12Bu, seen in infrared spectra alone.", "Only a few kinds of bond are examined in naming a mode's motion, so it may also stretch others.", "The lines are at their harmonic, transverse frequencies. Stability away from Γ wasn't calculated. Intensities are areas, averaged over directions and for a mole of the formula as it's written. A relative one has the largest as 100, and is null where symmetry forbids the line. Brackets give the direction of the field that is absorbed. Only the main shares of the kinetic energy are given.", "The values leave out spin–orbit coupling.", "The remaining notes are on the crystal's structure and ground state.", "In a wide-gap oxide of Ti, V, Nb, Ta, Mo or W, the gap in r²SCAN is typically 0 to 15% below the measured edge of absorption, by our tests."], "caution": "Some of these results are doubtful; see the notes after them.", "values": {"infrared_active_lines": 24, "strongest_line_cm-1": 276, "its_intensity_km_per_mol": 2583, "total_intensity_km_per_mol": 13854, "highest_polar_longitudinal_frequency_cm-1": 815, "lines": [{"frequency_cm-1": 76, "symmetry": "Ag", "relative_intensity": null, "raman_active": true, "kinetic_energy": "Th 87%"}, {"frequency_cm-1": 91, "symmetry": "Bg", "relative_intensity": null, "raman_active": true, "kinetic_energy": "Th 93%"}, {"frequency_cm-1": 119, "symmetry": "Bg", "relative_intensity": null, "raman_active": true, "kinetic_energy": "Th 92%"}, {"frequency_cm-1": 121, "symmetry": "Au (∥ b)", "relative_intensity": 17, "raman_active": false, "kinetic_energy": "Th 40%, O 32%, Ti 28%"}, {"frequency_cm-1": 124, "symmetry": "Ag", "relative_intensity": null, "raman_active": true, "kinetic_energy": "Ti 74%, O 25%"}, {"frequency_cm-1": 129, "symmetry": "Bu (⊥ b)", "relative_intensity": 18, "raman_active": false, "kinetic_energy": "O 48%, Th 37%, Ti 15%"}, {"frequency_cm-1": 151, "symmetry": "Bg", "relative_intensity": null, "raman_active": true, "kinetic_energy": "Ti 93%"}, {"frequency_cm-1": 165, "symmetry": "Bu (⊥ b)", "relative_intensity": 21, "raman_active": false, "kinetic_energy": "Th 44%, O 36%, Ti 21%"}, {"frequency_cm-1": 182, "symmetry": "Au (∥ b)", "relative_intensity": 4, "raman_active": false, "kinetic_energy": "O 52%, Ti 45%"}, {"frequency_cm-1": 187, "symmetry": "Bg", "relative_intensity": null, "raman_active": true, "kinetic_energy": "O 92%"}, {"frequency_cm-1": 189, "symmetry": "Ag", "relative_intensity": null, "raman_active": true, "kinetic_energy": "O 57%, Ti 39%"}, {"frequency_cm-1": 233, "symmetry": "Au (∥ b)", "relative_intensity": 26, "raman_active": false, "kinetic_energy": "O 75%, Ti 25%"}, {"frequency_cm-1": 234, "symmetry": "Ag", "relative_intensity": null, "raman_active": true, "kinetic_energy": "O 89%"}, {"frequency_cm-1": 241, "symmetry": "Bu (⊥ b)", "relative_intensity": 2, "raman_active": false, "kinetic_energy": "O 51%, Ti 48%"}, {"frequency_cm-1": 245, "symmetry": "Bu (⊥ b)", "relative_intensity": 0, "raman_active": false, "kinetic_energy": "O 73%, Ti 26%"}, {"frequency_cm-1": 255, "symmetry": "Ag", "relative_intensity": null, "raman_active": true, "kinetic_energy": "O 70%, Ti 25%"}, {"frequency_cm-1": 271, "symmetry": "Bg", "relative_intensity": null, "raman_active": true, "kinetic_energy": "O 89%"}, {"frequency_cm-1": 276, "symmetry": "Bu (⊥ b)", "relative_intensity": 100, "raman_active": false, "kinetic_energy": "O 53%, Ti 47%", "motion": "stretches Ti–O"}, {"frequency_cm-1": 282, "symmetry": "Au (∥ b)", "relative_intensity": 3, "raman_active": false, "kinetic_energy": "O 64%, Ti 35%"}, {"frequency_cm-1": 292, "symmetry": "Bg", "relative_intensity": null, "raman_active": true, "kinetic_energy": "O 67%, Ti 31%"}, {"frequency_cm-1": 310, "symmetry": "Bu (⊥ b)", "relative_intensity": 21, "raman_active": false, "kinetic_energy": "O 78%, Ti 16%"}, {"frequency_cm-1": 316, "symmetry": "Au (∥ b)", "relative_intensity": 100, "raman_active": false, "kinetic_energy": "O 73%, Ti 26%", "motion": "stretches Ti–O"}, {"frequency_cm-1": 332, "symmetry": "Ag", "relative_intensity": null, "raman_active": true, "kinetic_energy": "O 93%"}, {"frequency_cm-1": 341, "symmetry": "Au (∥ b)", "relative_intensity": 3, "raman_active": false, "kinetic_energy": "O 83%, Ti 17%"}, {"frequency_cm-1": 359, "symmetry": "Bu (⊥ b)", "relative_intensity": 48, "raman_active": false, "kinetic_energy": "O 95%", "motion": "stretches Ti–O"}, {"frequency_cm-1": 367, "symmetry": "Bg", "relative_intensity": null, "raman_active": true, "kinetic_energy": "O 78%, Ti 21%"}, {"frequency_cm-1": 385, "symmetry": "Ag", "relative_intensity": null, "raman_active": true, "kinetic_energy": "O 57%, Ti 43%", "motion": "stretches Ti–O"}, {"frequency_cm-1": 407, "symmetry": "Ag", "relative_intensity": null, "raman_active": true, "kinetic_energy": "O 79%, Ti 20%", "motion": "stretches Ti–O"}, {"frequency_cm-1": 412, "symmetry": "Au (∥ b)", "relative_intensity": 8, "raman_active": false, "kinetic_energy": "O 58%, Ti 42%"}, {"frequency_cm-1": 415, "symmetry": "Bg", "relative_intensity": null, "raman_active": true, "kinetic_energy": "O 50%, Ti 50%"}, {"frequency_cm-1": 418, "symmetry": "Bu (⊥ b)", "relative_intensity": 4, "raman_active": false, "kinetic_energy": "O 95%", "motion": "stretches Ti–O"}, {"frequency_cm-1": 452, "symmetry": "Bg", "relative_intensity": null, "raman_active": true, "kinetic_energy": "O 96%", "motion": "stretches Ti–O"}, {"frequency_cm-1": 454, "symmetry": "Ag", "relative_intensity": null, "raman_active": true, "kinetic_energy": "O 79%, Ti 21%"}, {"frequency_cm-1": 454, "symmetry": "Au (∥ b)", "relative_intensity": 13, "raman_active": false, "kinetic_energy": "O 89%", "motion": "stretches Ti–O"}, {"frequency_cm-1": 455, "symmetry": "Bg", "relative_intensity": null, "raman_active": true, "kinetic_energy": "O 78%, Ti 22%", "motion": "stretches Ti–O"}, {"frequency_cm-1": 460, "symmetry": "Ag", "relative_intensity": null, "raman_active": true, "kinetic_energy": "O 82%, Ti 17%", "motion": "stretches Ti–O"}, {"frequency_cm-1": 460, "symmetry": "Bu (⊥ b)", "relative_intensity": 7, "raman_active": false, "kinetic_energy": "O 98%", "motion": "stretches Ti–O"}, {"frequency_cm-1": 496, "symmetry": "Bu (⊥ b)", "relative_intensity": 73, "raman_active": false, "kinetic_energy": "Ti 52%, O 47%", "motion": "stretches Ti–O"}, {"frequency_cm-1": 501, "symmetry": "Au (∥ b)", "relative_intensity": 4, "raman_active": false, "kinetic_energy": "O 97%", "motion": "stretches Ti–O"}, {"frequency_cm-1": 515, "symmetry": "Bg", "relative_intensity": null, "raman_active": true, "kinetic_energy": "O 70%, Ti 29%"}, {"frequency_cm-1": 524, "symmetry": "Ag", "relative_intensity": null, "raman_active": true, "kinetic_energy": "O 75%, Ti 24%", "motion": "stretches Ti–O"}, {"frequency_cm-1": 536, "symmetry": "Bu (⊥ b)", "relative_intensity": 32, "raman_active": false, "kinetic_energy": "O 88%", "motion": "stretches Ti–O"}, {"frequency_cm-1": 545, "symmetry": "Au (∥ b)", "relative_intensity": 0, "raman_active": false, "kinetic_energy": "O 60%, Ti 40%", "motion": "stretches Ti–O"}, {"frequency_cm-1": 561, "symmetry": "Bg", "relative_intensity": null, "raman_active": true, "kinetic_energy": "O 92%", "motion": "stretches Ti–O"}, {"frequency_cm-1": 587, "symmetry": "Ag", "relative_intensity": null, "raman_active": true, "kinetic_energy": "O 92%", "motion": "stretches Ti–O"}, {"frequency_cm-1": 599, "symmetry": "Bg", "relative_intensity": null, "raman_active": true, "kinetic_energy": "O 83%, Ti 16%", "motion": "stretches Ti–O"}, {"frequency_cm-1": 658, "symmetry": "Au (∥ b)", "relative_intensity": 3, "raman_active": false, "kinetic_energy": "O 98%", "motion": "stretches Ti–O"}, {"frequency_cm-1": 687, "symmetry": "Bg", "relative_intensity": null, "raman_active": true, "kinetic_energy": "O 97%", "motion": "stretches Ti–O"}, {"frequency_cm-1": 713, "symmetry": "Au (∥ b)", "relative_intensity": 15, "raman_active": false, "kinetic_energy": "O 96%", "motion": "stretches Ti–O"}, {"frequency_cm-1": 725, "symmetry": "Bu (⊥ b)", "relative_intensity": 14, "raman_active": false, "kinetic_energy": "O 92%", "motion": "stretches Ti–O"}, {"frequency_cm-1": 733, "symmetry": "Ag", "relative_intensity": null, "raman_active": true, "kinetic_energy": "O 99%", "motion": "stretches Ti–O"}]}, "structure": {"cell": {"a": 10.824, "b": 8.594, "c": 5.199, "beta": 115.1}, "sites": [["Th", "4e", 0, 0.1904, 0.25], ["Ti", "8f", 0.2308, 0.4182, 0.9409], ["O", "8f", 0.1369, 0.0413, 0.6524], ["O", "8f", 0.1406, 0.2577, 0.0317], ["O", "8f", 0.1395, 0.411, 0.5326]], "relaxed_in": "r²SCAN", "starting_structure": "a measured one from the Crystallography Open Database"}, "ground_state": {"method": "r²SCAN", "program": "dft", "energy_above_hull_meV_per_atom": 2, "magnetic_order": "none"}, "notes_on_the_results": {"notes": ["The second strongest line, at 316 cm⁻¹, is 100% as strong as the strongest, so a small error could make them change places.", "The Born charges, as means over directions and each element's atoms, are 6.28 for Th, 5.21 for Ti and −2.78 for O. A line's dipole needn't follow from the mean Born charges, since their principal values run from 3.69 to 6.08 for Ti and from −4.49 to −1.07 for O."]}, "run_times": {"this_property": ["r²SCAN DFPT Γ-point phonons, permittivity and Born charges with their ground state (18 atoms, 45 k-points, further k-points of its own for the field's response): 24 s on 16 vCPUs (AMD EPYC)."]}}